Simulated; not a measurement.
{"material": "amorphous SiO₂/largely crystalline HfO₂ with an oxide layer of 50% B and 50% In", "family": "dipole layers between amorphous silica and largely crystalline hafnia", "design": {"dopant": "B", "codopant": "In", "share": 50}, "added_cations_1e14_per_cm2": {"B": 3.63, "In": 3.63}, "method": "Learned potentials made this structure. NEP89 quenched the two films, and PET-MAD relaxed them, and then, with every mass set to 25 u, melted the middle of the stack at 5000 K, held it at 3200 K for 4.5 ps, cooled it to 1400 K in 9 ps and then to 100 K, and relaxed it. r²SCAN at 500 eV (PAW, Γ point, dipole correction) then relaxed it for up to 12 steps, towards 0.12 eV/Å. Atoms tagged 0 stayed where the potentials put them, and those tagged 2 moved as one body. The undoped stacks' and crystalline oxides' values were calculated beforehand in the DFT code, with the same PAW files. A threshold shift is the vacuum step of a blank, which is the same stack with a layer of HfO₂, less this stack's.", "check_against_measurements": "This method missed its check: for six elements, differences between mean shifts were 0.32 V off, where 0.25 was allowed and predicting no change gives 0.44. That supports a large change's direction, and not its size. The other quantities are unchecked. No measured shift was compared for B. No measured shift was compared for In.", "limits": "There is no silicon channel, gate metal or fixed charge, and the layer was put at the interface by hand. The potentials have no explicit long-range electrostatics. PET-MAD's energies favour large dipoles more than r²SCAN's do, so it probably exaggerates differences between layers. The slab's free faces can set its gap. The melt's height is fixed by an assumed volume for each oxide, which the added thickness mostly repeats.", "note": "This is one small glass. Its step scatters from glass to glass by 0.6 to 1.2 V, depending on the layer, so only the mean of many is a prediction. A state's shares are as the DFT code divides it among the atoms, and another division would give other shares.", "zero_of_the_shifts": "The blank only adds HfO₂ to HfO₂, which should shift nothing, yet its vacuum step lies 0.26 ± 0.05 V from that of the stack with no layer, for an unknown cause. So the zero of these shifts is unsure by about that much, and those from the blank were mostly more negative than the measured ones. This layer's mean shift is negative from the blank and positive from the stack with no layer, so the calculation doesn't show which way it moves a threshold.", "threshold_shift_of_all_cells_V": {"mean": -0.071, "standard_error": 0.074, "cells": 126, "mean_from_the_stack_with_no_layer": 0.189}, "r2SCAN": {"vacuum_step_hafnia_less_silica_eV": -1.458, "slab_gap_eV": 2.543, "highest_filled_state_shares": {"Si": 0.0, "O": 0.94, "Hf": 0.06, "In": 0.0, "B": 0.0}, "lowest_empty_state_shares": {"Si": 0.0, "O": 0.47, "Hf": 0.06, "In": 0.45, "B": 0.01}, "threshold_shift_V": 0.298, "largest_force_left_eV_per_angstrom": 0.605, "dopants": {"B": {"effective_coordination_number": 2.96, "oxygen_bond_angstrom": 1.369, "share_of_its_oxygens_on_Si": 0.27, "share_of_its_oxygens_on_Hf": 0.45}, "In": {"effective_coordination_number": 4.45, "oxygen_bond_angstrom": 2.119, "share_of_its_oxygens_on_Si": 0.12, "share_of_its_oxygens_on_Hf": 0.75}}, "Si_O_Si_bridges": 43, "oxygens_on_one_Si": 10, "O_O_bonds": 0}, "structure_from_the_learned_potentials": {"cell_angstrom": [10.5, 10.5, 29.0], "elements": "Si Si O O Si O Si O Si Si O O O O O O Si O O Si O O Si O O O O O Si O O O O Si O O Si Si O O Si O Si Si O O Si Si O O O O O O Si O O O O O O O Si O O Si O Si Si O O Si O O O O O O Hf O Hf O O O Hf O O O O O O O Hf O O Hf O O O Hf O Hf Hf Hf Hf O Hf O Hf Hf O Hf O O O O O Hf O O Hf Hf O O Hf Hf O O O O O O O O O Hf Hf O O O Hf O Hf Hf In O B In B O O O O O O In O O In B O B O O", "tags": "01010000111000011101111001001111111001100001110001010110001110011110111022211112211121111122122211112122122121122121211221212111121112221121111211111111111111111111", "positions_angstrom": [[4.026, 0.804, 6.085], [9.094, 3.864, 10.627], [7.85, 9.579, 5.239], [7.408, 7.113, 10.0], [6.425, 9.243, 5.997], [7.815, 1.216, 8.453], [9.622, 6.257, 5.914], [5.628, 2.714, 8.732], [4.489, 8.176, 10.45], [2.81, 2.494, 10.841], [1.519, 5.901, 11.772], [0.784, 2.546, 5.394], [5.471, 4.987, 5.445], [0.204, 5.222, 5.214], [9.85, 6.064, 7.533], [5.024, 7.597, 9.019], [6.974, 2.186, 9.425], [1.455, 9.798, 9.166], [6.724, 6.075, 7.506], [6.244, 6.5, 9.007], [10.261, 4.468, 9.66], [2.377, 1.715, 9.502], [0.149, 1.531, 11.949], [9.876, 7.841, 5.567], [8.093, 5.905, 5.405], [8.617, 9.882, 14.688], [2.8, 4.302, 5.333], [1.184, 4.244, 7.407], [7.084, 7.832, 11.465], [6.518, 1.366, 10.743], [1.544, 6.254, 9.126], [0.42, 8.895, 14.108], [8.216, 1.581, 17.493], [4.683, 4.012, 9.046], [5.607, 5.17, 9.67], [3.598, 0.368, 7.618], [8.024, 10.09, 8.362], [1.589, 6.987, 10.58], [4.714, 9.806, 10.479], [4.524, 2.376, 5.929], [1.084, 0.961, 5.697], [5.212, 10.276, 5.613], [9.383, 9.387, 5.809], [10.148, 10.33, 14.494], [9.504, 2.438, 11.302], [3.518, 3.794, 10.18], [1.238, 4.073, 5.795], [2.177, 0.593, 8.407], [4.113, 4.438, 7.586], [5.329, 0.307, 12.85], [6.049, 7.687, 5.598], [2.967, 7.806, 10.726], [2.629, 0.649, 5.217], [8.986, 9.677, 9.68], [5.918, 0.004, 11.345], [6.734, 9.429, 7.599], [9.28, 9.691, 7.414], [1.032, 0.646, 7.285], [7.866, 3.485, 9.652], [1.496, 2.468, 11.796], [0.307, 0.117, 11.232], [10.432, 10.447, 5.116], [4.257, 4.004, 6.029], [0.455, 4.581, 13.368], [8.007, 7.517, 12.732], [0.096, 9.523, 10.065], [10.014, 4.564, 17.652], [0.467, 5.274, 8.427], [1.583, 8.292, 15.061], [0.328, 8.014, 10.646], [0.361, 0.313, 15.836], [6.55, 6.152, 5.912], [5.547, 10.092, 23.072], [8.012, 8.673, 21.73], [2.997, 10.216, 23.185], [1.284, 8.402, 16.726], [0.959, 3.664, 15.557], [0.206, 1.339, 21.132], [1.33, 3.581, 17.883], [0.02, 10.243, 23.228], [9.848, 1.669, 22.876], [2.281, 10.138, 19.412], [0.356, 8.511, 21.236], [7.128, 9.462, 11.407], [9.615, 5.006, 22.743], [2.023, 5.521, 17.522], [5.905, 9.468, 15.306], [10.279, 6.86, 18.737], [5.303, 1.397, 16.688], [0.037, 5.599, 21.099], [3.108, 6.873, 23.113], [8.036, 4.821, 21.559], [3.977, 1.698, 18.404], [0.612, 3.332, 23.022], [8.481, 6.699, 23.203], [6.768, 10.277, 21.502], [7.725, 10.418, 19.676], [3.739, 1.366, 14.194], [5.411, 5.314, 21.009], [3.538, 6.717, 16.789], [5.576, 1.617, 21.267], [3.894, 8.874, 19.311], [4.251, 8.555, 22.624], [1.941, 3.328, 21.496], [4.183, 10.259, 15.63], [2.764, 8.582, 21.21], [1.653, 10.279, 21.579], [9.093, 7.588, 16.595], [4.303, 1.369, 22.876], [9.202, 1.373, 19.142], [5.959, 4.326, 14.922], [9.674, 8.348, 22.78], [0.421, 6.758, 23.084], [5.353, 8.616, 20.862], [2.842, 5.12, 21.269], [8.607, 3.127, 19.78], [5.829, 2.059, 23.884], [4.271, 4.906, 19.379], [0.552, 1.721, 18.171], [8.699, 3.278, 23.584], [6.977, 6.647, 21.686], [9.385, 4.931, 19.555], [8.087, 1.189, 22.154], [4.064, 8.607, 17.277], [4.371, 5.256, 22.778], [0.191, 6.359, 16.819], [7.885, 6.711, 19.772], [5.413, 3.184, 18.725], [4.622, 6.313, 15.179], [3.528, 3.333, 22.947], [7.177, 8.776, 17.441], [9.71, 5.26, 15.172], [0.704, 3.815, 19.81], [5.6, 7.085, 23.06], [2.781, 1.464, 21.355], [1.735, 6.783, 21.515], [7.533, 8.418, 15.422], [9.974, 9.804, 18.68], [6.06, 4.612, 23.564], [3.295, 3.16, 16.808], [1.086, 10.321, 17.596], [3.498, 6.854, 19.241], [8.753, 8.207, 18.626], [6.889, 3.126, 22.645], [8.576, 5.722, 13.488], [2.969, 9.011, 14.714], [0.232, 4.441, 14.716], [2.862, 3.203, 14.77], [1.671, 4.995, 12.78], [8.528, 4.839, 11.739], [2.985, 3.272, 19.371], [6.988, 6.456, 14.86], [3.926, 1.831, 11.807], [2.847, 4.484, 13.197], [1.713, 6.67, 15.18], [6.723, 0.254, 17.761], [4.988, 0.073, 19.013], [10.354, 1.106, 13.484], [5.663, 3.54, 16.732], [5.818, 5.713, 14.978], [5.46, 7.543, 11.62], [4.302, 1.192, 12.939], [2.926, 0.554, 17.031], [4.95, 5.486, 17.598]]}, "structure_after_r2SCAN": {"cell_angstrom": [10.5, 10.5, 29.0], "elements": "Si Si O O Si O Si O Si Si O O O O O O Si O O Si O O Si O O O O O Si O O O O Si O O Si Si O O Si O Si Si O O Si Si O O O O O O Si O O O O O O O Si O O Si O Si Si O O Si O O O O O O Hf O Hf O O O Hf O O O O O O O Hf O O Hf O O O Hf O Hf Hf Hf Hf O Hf O Hf Hf O Hf O O O O O Hf O O Hf Hf O O Hf Hf O O O O O O O O O Hf Hf O O O Hf O Hf Hf In O B In B O O O O O O In O O In B O B O O", "tags": "01010000111000011101111001001111111001100001110001010110001110011110111022211112211121111122122211112122122121122121211221212111121112221121111211111111111111111111", "positions_angstrom": [[4.026, 0.804, 6.085], [9.102, 3.891, 10.619], [7.85, 9.579, 5.239], [7.4, 7.156, 9.982], [6.425, 9.243, 5.997], [7.815, 1.216, 8.453], [9.622, 6.257, 5.914], [5.628, 2.714, 8.732], [4.503, 8.249, 10.421], [2.829, 2.551, 10.797], [1.598, 5.972, 11.649], [0.784, 2.546, 5.394], [5.471, 4.987, 5.445], [0.204, 5.222, 5.214], [9.85, 6.064, 7.533], [5.038, 7.649, 8.999], [6.991, 2.21, 9.419], [1.433, 9.828, 9.181], [6.724, 6.075, 7.506], [6.239, 6.529, 8.994], [10.27, 4.511, 9.673], [2.393, 1.727, 9.488], [0.184, 1.608, 11.906], [9.876, 7.841, 5.567], [8.093, 5.905, 5.405], [8.808, 9.887, 14.577], [2.8, 4.302, 5.333], [1.184, 4.244, 7.407], [7.065, 7.868, 11.443], [6.565, 1.409, 10.756], [1.542, 6.313, 9.049], [0.767, 9.341, 14.098], [8.193, 2.396, 17.402], [4.702, 4.032, 9.032], [5.606, 5.202, 9.664], [3.598, 0.368, 7.618], [8.024, 10.09, 8.362], [1.614, 7.071, 10.482], [4.738, 9.876, 10.51], [4.524, 2.376, 5.929], [1.084, 0.961, 5.697], [5.212, 10.276, 5.613], [9.383, 9.387, 5.809], [10.258, 10.583, 14.492], [9.533, 2.437, 11.186], [3.496, 3.856, 10.122], [1.238, 4.073, 5.795], [2.177, 0.593, 8.407], [4.113, 4.438, 7.586], [5.378, 0.485, 12.889], [6.049, 7.687, 5.598], [2.965, 7.924, 10.636], [2.629, 0.649, 5.217], [8.974, 9.703, 9.694], [5.934, 0.073, 11.384], [6.734, 9.429, 7.599], [9.28, 9.691, 7.414], [1.032, 0.646, 7.285], [7.856, 3.534, 9.658], [1.525, 2.547, 11.754], [0.318, 0.144, 11.278], [10.432, 10.447, 5.116], [4.257, 4.004, 6.029], [0.69, 4.778, 13.373], [7.996, 7.524, 12.686], [0.083, 9.569, 10.091], [10.338, 5.145, 17.611], [0.467, 5.274, 8.427], [1.959, 8.795, 15.039], [0.322, 8.048, 10.638], [0.26, 0.676, 15.89], [6.55, 6.152, 5.912], [5.882, 10.717, 23.025], [8.348, 9.298, 21.682], [3.332, 10.84, 23.138], [1.61, 8.967, 16.681], [1.472, 4.307, 15.603], [0.535, 1.969, 21.089], [1.677, 4.149, 17.833], [0.355, 10.868, 23.181], [10.184, 2.294, 22.828], [2.597, 10.762, 19.343], [0.678, 9.12, 21.179], [7.115, 9.5, 11.463], [9.95, 5.631, 22.696], [2.378, 6.101, 17.551], [6.319, 10.07, 15.545], [10.703, 7.428, 18.689], [5.559, 1.962, 16.66], [0.396, 6.211, 21.066], [3.443, 7.498, 23.066], [8.372, 5.446, 21.512], [4.252, 2.274, 18.349], [0.947, 3.957, 22.975], [8.816, 7.323, 23.156], [7.103, 10.902, 21.455], [7.98, 11.165, 19.585], [4.082, 1.914, 14.173], [5.754, 5.918, 20.965], [3.92, 7.246, 16.847], [5.911, 2.242, 21.22], [4.221, 9.471, 19.259], [4.587, 9.18, 22.577], [2.276, 3.953, 21.449], [4.513, 10.805, 15.58], [3.099, 9.207, 21.162], [1.988, 10.904, 21.532], [9.39, 8.029, 16.599], [4.638, 1.994, 22.829], [9.403, 2.046, 18.979], [5.757, 4.658, 15.044], [10.009, 8.973, 22.733], [0.756, 7.383, 23.037], [5.692, 9.233, 20.82], [3.177, 5.745, 21.222], [8.878, 3.766, 19.693], [6.164, 2.684, 23.837], [4.637, 5.431, 19.326], [0.766, 2.319, 18.029], [9.034, 3.903, 23.537], [7.313, 7.272, 21.639], [9.759, 5.546, 19.518], [8.422, 1.813, 22.107], [4.396, 9.16, 17.242], [4.706, 5.881, 22.731], [0.555, 6.874, 16.735], [8.29, 7.302, 19.764], [5.735, 3.719, 18.767], [4.912, 6.891, 15.138], [3.863, 3.958, 22.9], [7.499, 9.167, 17.559], [10.071, 5.711, 15.122], [1.005, 4.396, 19.773], [5.935, 7.71, 23.013], [3.117, 2.089, 21.308], [2.07, 7.408, 21.468], [7.707, 8.629, 15.553], [10.243, 10.445, 18.666], [6.395, 5.236, 23.517], [3.546, 3.665, 16.916], [1.34, 10.903, 17.516], [3.915, 7.428, 19.168], [9.185, 8.738, 18.613], [7.224, 3.751, 22.598], [8.947, 5.922, 13.404], [3.317, 9.546, 14.658], [0.612, 4.867, 14.739], [3.59, 3.925, 14.854], [1.877, 5.169, 12.701], [8.602, 4.797, 11.822], [3.298, 3.846, 19.386], [7.282, 6.562, 15.075], [3.988, 1.946, 11.744], [3.092, 4.788, 13.1], [2.061, 7.177, 15.163], [6.982, 0.664, 17.591], [5.305, 0.634, 18.926], [10.347, 1.335, 13.463], [6.514, 3.88, 16.884], [5.982, 6.066, 15.061], [5.443, 7.588, 11.595], [4.444, 1.49, 12.923], [3.188, 1.07, 16.925], [5.368, 5.984, 17.55]]}, "run_times": ["melt and quench of 2 cells with the learned potential PET-MAD, 64 runs (164 atoms): 2,041 to 6,182 s each on 4 vCPUs (AMD EPYC, Intel Xeon).", "r²SCAN relaxation, 128 runs (164 atoms): 115 to 1,090 s each on 16 vCPUs (AMD EPYC, Intel Xeon).", "HSE06 single point, 4 runs (164 atoms): 442 to 849 s each on 16 vCPUs (AMD EPYC, Intel Xeon)."]}